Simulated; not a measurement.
{"formula": "Ag3Zn2F8", "space_group": "C2/m", "property": "effective masses", "method": {"name": "r²SCAN without spin–orbit coupling or phonons, as the bare bands' conductivity masses, averaged over each edge's carriers at 300 K", "program": "The DFT code and BoltzTraP2 26.3.1", "known_error": "We have no test on magnets or on bands as narrow as its electrons' and holes', whose masses depend strongly on the functional, and whose real carriers often hop as small polarons."}, "notes": ["A carrier's mass is the harmonic mean over directions.", "The distance to the next band is the least at one k-point, among the states within 0.1 eV of the edge.", "A density-of-states mass is that of one band with both spins which would hold as many carriers.", "The moments are held in their order, which a real crystal may have lost at 300 K. Another order, even of nearly the same energy, can halve or double a heavy mass.", "Values are capped at 50 mₑ. A heavier mass is only rough, and the interpolation's noise can make it far too light.", "Coordinates of k are in the reciprocal axes of the conventional cell.", "The remaining notes are on the crystal's structure and ground state.", "r²SCAN can choose the wrong magnetic order, or give one to a crystal that really has none."], "caution": "Some of these results are doubtful; see the notes after them.", "structure": {"cell": {"a": 12.191, "b": 6.434, "c": 5.227, "beta": 113.53}, "sites": [["Ag", "2a", 0, 0, 0], ["Ag", "4h", 0, 0.2364, 0.5], ["Zn", "4i", 0.2628, 0, 0.9924], ["F", "4i", 0.1441, 0, 0.5921], ["F", "4i", 0.3774, 0, 0.3963], ["F", "8j", 0.1538, 0.2348, 0.0482]], "relaxed_in": "r²SCAN", "starting_structure": "a calculated one from the Alexandria database"}, "values": {"electron_mass_mₑ": 26, "electron_masses_by_direction_mₑ": {"at 15° from the normal to the bc plane": 17, "along b": 21, "at 15° from c": "over 50"}, "electron_density_of_states_mass_mₑ": 15, "effective_density_of_conduction_states_at_300_K_per_cm3": 1.5e+21, "conduction_bottom_at": "near k = (1, 0.25, 0)", "distance_to_the_next_conduction_band_of_its_spin_eV": 1.73, "distance_to_the_conduction_bottom_of_the_other_spin_eV": 1.75, "hole_mass_mₑ": 4.0, "hole_masses_by_direction_mₑ": {"at 9° from the normal to the bc plane": 2.8, "along b": 2.9, "at 9° from c": 19}, "hole_density_of_states_mass_mₑ": 5.5, "effective_density_of_valence_states_at_300_K_per_cm3": 3.2e+20, "valence_top_at": "zone-boundary point k = (1, 0, −0.5)", "distance_to_the_next_valence_band_of_its_spin_eV": 0.0, "distance_to_the_valence_top_of_the_other_spin_eV": 0.04}, "ground_state": {"method": "r²SCAN", "program": "dft", "energy_above_hull_meV_per_atom": 93, "magnetic_order": "ferromagnetic", "kind_of_order_is_decided_in_this_method": false}, "notes_on_the_results": {"notes": ["Electrons, whose edge lies at a point near k = (1, 0.25, 0): 17.0 mₑ at 15° from the normal to the bc plane, 21.3 along b and 130 at 15° from c, with a harmonic mean of 26.4. Their density-of-states mass, that of one band with both spins which would hold as many carriers as all their valleys do, is 15.0 mₑ. At the edge's own wavevector, the next band of its spin lies 3.36 eV higher. Among the states within 0.1 eV of the edge, that vertical distance falls to about 1.73 eV. The other spin's edge lies about 1.75 eV higher.", "The gap of these bands, 0.22 eV, is well under HSE06's, 0.72, so their edges may be other states than the real ones, or have other shapes.", "The remaining notes are on the crystal's structure and ground state.", "The magnetic order is undecided, since the lowest states are too close to rank with confidence.", "Without a U, the gap in r²SCAN of a compound with moments on an open d shell can be several times too narrow."]}, "run_times": {"this_property": ["r²SCAN single point with band energies, 6 runs (13 atoms, 216 k-points, spin-polarised): from 13 s (bands at 1 k-point) to 42 s (bands at 320 k-points) on 16 vCPUs (AMD EPYC), summing to 2.9 min.", "BoltzTraP2, band interpolation and Boltzmann transport (13 atoms, 4 bands, 605 irreducible k-points): 11 s on 4 vCPUs (AMD EPYC).", "Together these used 46 vCPU-minutes."]}}